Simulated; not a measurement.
{"formula": "C8H16Cu4I4S4", "space_group": "P4/n", "property": "relaxed structure and formation energy", "method": {"name": "r²SCAN+rVV10", "program": "dft", "known_error": "On molecular and organic crystals with hydrogen in our tests, none with a Hubbard U, it put 14 formation energies 0.1 eV per atom below their measured enthalpies, and made volumes 5% too small, on average. Its competing phases and elements may have used any of our builds. Put on one zero, their energies agreed within 0.13 meV per atom in nine of ten, but about one magnetic run in fifty ended in another state."}, "notes": ["The values with spin–orbit coupling rest on a further run, with no atom moved. All the others leave it out.", "The hull is built from a list of measured and predicted phases of these elements, in the same method. Most of those were relaxed by a learned potential and then loosely by DFT, which in a few left the potential's cell as it was.", "In our tests the cohesive energies of 22 transition metals missed by 0.4 eV per atom on average, and a compound carries its elements' errors in proportion.", "The formation energy leaves out zero-point energy, which matters with so much hydrogen.", "An organic compound can lie far above the hull and still keep, since its bonds change only over high barriers.", "The groups are judged by their atoms' distances, and leave out bonds to metals.", "A label such as C1 counts that element's sites, in the structure's order.", "r²SCAN binds monovalent Cu in halides too weakly against divalent Cu and the metal, by 0.3 to 0.5 eV for each Cu atom in our tests against measurement. So it makes the real CuCl, CuBr and CuI unstable, and halides with less Cu too stable.", "r²SCAN+rVV10 puts Cu's and Ag's filled d levels too high, so such a compound's gap is typically 0.6 to 1.1 eV too narrow, and can close."], "structure": {"origin_choice": 2, "cell": {"a": 11.114, "c": 8.095}, "sites": [["Cu", "8g", 0.1366, 0.7265, 0.1103], ["C", "8g", 0.0583, 0.3455, 0.5996], ["C", "8g", 0.0853, 0.1152, 0.7409], ["H", "8g", -0.006, 0.4013, 0.5323], ["H", "8g", 0.047, 0.4632, 0.8116], ["H", "8g", 0.124, 0.3134, 0.5094], ["H", "8g", 0.1425, 0.1637, 0.828], ["S", "8g", 0.0309, 0.7832, 0.3347], ["I", "8g", 0.0206, 0.7636, 0.8365]], "relaxed_in": "r²SCAN+rVV10", "before_relaxation": {"source": "a measured one from the Crystallography Open Database", "space_group": "P4/n", "origin_choice": 2, "cell": {"a": 11.298, "c": 8.253}, "sites": [["Cu", "8g", 0.134, 0.7366, 0.1193], ["C", "8g", 0.0593, 0.3407, 0.593], ["C", "8g", 0.0894, 0.1142, 0.7314], ["H", "8g", 0.008, 0.3929, 0.5316], ["H", "8g", 0.0518, 0.4467, 0.7954], ["H", "8g", 0.122, 0.3144, 0.5211], ["H", "8g", 0.1428, 0.158, 0.8012], ["S", "8g", 0.0254, 0.7869, 0.3426], ["I", "8g", 0.0316, 0.7639, 0.8393]]}}, "values": {"formation_energy_eV_per_atom": -0.156, "energy_above_hull_meV_per_atom": 51, "cohesive_energy_eV_per_atom": 3.87, "band_gap_eV": 1.73, "gap_is_direct": false, "least_direct_gap_eV": 1.87, "density_g_per_cm3": 3.33, "volume_Å3_per_atom": 13.89, "magnetic_order": "none", "formation_energy_with_spin_orbit_eV_per_atom": -0.153, "band_gap_with_spin_orbit_eV": 1.7, "least_direct_gap_with_spin_orbit_eV": 1.84, "covalent_groups_of_non_metals_per_formula_unit": {"C8H16S4": 1}, "dimensions_of_bonding": 2, "is_polar": false, "nearest_neighbours_Å": {"C–H": 1.09, "C–S": 1.82, "Cu–S": 2.25, "Cu–I": 2.58}, "neighbours": {"Cu": "1 S at 2.25 Å, 3 Cu (2 at 2.55 and 1 at 2.57 Å) and 3 I (1 at 2.58, 1 at 2.60 and 1 at 3.17 Å) [CuSI₃, with angles of 83 to 125°]", "C1 and C2": "2 H at 1.09 Å (107° apart), 1 C at 1.52 Å and 1 S at 1.82 Å (C–C–S 111 to 114°)", "H1, H2, H3 and H4": "1 C at 1.09 Å", "S": "2 C at 1.82 Å (101° apart) and 1 Cu at 2.25 Å", "I": "3 Cu (1 at 2.58, 1 at 2.60 and 1 at 3.17 Å, the nearest two 59° apart)"}, "shortest_distances_of_other_pairs_Å": {"Cu–C": 3.26}, "lowest_mixture_of_other_formulas": [{"formula": "CH4", "space_group": "I-43m", "share_of_atoms": 0.556, "formation_energy_eV_per_atom": -0.258, "structure_is_from": "the Materials Project"}, {"formula": "CuS2", "space_group": "Pnnm", "share_of_atoms": 0.167, "formation_energy_eV_per_atom": -0.214, "structure_is_from": "the Materials Project"}, {"formula": "Cu3I4", "space_group": "P-43m", "share_of_atoms": 0.13, "formation_energy_eV_per_atom": -0.217, "structure_is_from": "OQMD"}, {"formula": "C", "share_of_atoms": 0.111}, {"formula": "I2", "share_of_atoms": 0.037}], "energy_above_that_mixture_meV_per_atom": 51}, "measured": ["Measured at 298 K: a = 11.298 Å and c = 8.253 Å (Brooks et al., Journal of the Chemical Society, Dalton Transactions, 2001; COD 7010355). The relaxed volume is 5.1% smaller. In the measured cell, the relaxed fractional coordinates put every atom but H within 0.14 Å of its measured place, and every H within 0.24 Å. A measured place of H is often rough, above all where it was found with X-rays, which hardly see H and put it too near the atom that it is bonded to. One Cu atom's 3 nearest Cu in the measured crystal lie at a mean of 2.69 Å, and in the relaxed one the same atoms lie at a mean of 2.56 Å. Either the calculation or the measurement may be at fault, since published coordinates are often much less sure than the cell."], "notes_on_the_results": {"notes": ["DFT reaches this structure both by itself and after a learned potential has taken the relaxation's first steps. No distortion of lower symmetry was looked for, except any that an order of spins or orbitals brings, so the crystal may be unstable against one.", "Its volume ends 5% smaller than in the measured structure from which it began. The calculation leaves out thermal and zero-point expansion.", "Through its 1 S and 3 I, Cu shares edges with 3 Cu. That count leaves out C.", "The strongest bonds, judged by their lengths, form layers, and the shortest contact between those is H–H at 2.26 Å. Between atoms other than H it is C–I at 3.83 Å.", "The formation energy is relative to fcc Cu, graphite, H₂ molecules, orthorhombic S₈ and solid I₂.", "No other structure of this formula was found to lie lower.", "No moments survive from a start with parallel spins.", "The band gap is indirect, from Γ to Z. The least direct gap lies at Γ."]}, "run_times": {"relaxation_and_ground_state": ["The learned potential PET-MAD, first guess at the structure, which DFT may not use (72 atoms): 15 s on 4 vCPUs (Intel Xeon).", "r²SCAN+rVV10 single point, 3 runs (72 atoms, 8 k-points): from 17 s to 71 s (spin-polarised) on 4 vCPUs, summing to 2.1 min.", "r²SCAN+rVV10 relaxation, 3 runs (72 atoms): from 26 s (8 k-points, 8 steps) to 40 s (8 k-points, 10 steps) on 16 vCPUs (AMD EPYC), summing to 92 s.", "r²SCAN+rVV10 single point with band energies (72 atoms, 8 k-points, bands at 33 k-points): 45 s on 16 vCPUs (Intel Xeon).", "r²SCAN+rVV10 single point with band energies (72 atoms, 8 k-points, bands at 15 k-points): 4 s on one H100 GPU.", "r²SCAN+rVV10+SOC single point with band energies (72 atoms, 8 k-points, bands at 10 k-points): 57 s on 16 vCPUs (AMD EPYC).", "Together these used 61 vCPU-minutes and 4 s of an H100."]}}